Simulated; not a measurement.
{"formula": "RhBr2Cl", "space_group": "Fddd", "property": "Bader charges", "method": {"name": "r²SCAN+rVV10, with Bader's analysis of the density", "program": "our DFT code", "known_error": "In our tests on over 100 crystals, our DFT code's and VASP's mean charges of an element differed by 0.01 e in the median, and by about 0.3 e at most, in perchlorates, where our DFT code's match a calculation with all the electrons."}, "notes": ["A Bader charge is not an oxidation state: in a salt it's usually smaller, and in an alloy it also counts how the atoms share the space.", "Our own script averages the atoms' charges, and gives any maximum of the density on a bond between two like atoms of a non-metal or metalloid to those atoms.", "The remaining notes are on the crystal's structure and ground state.", "In our tests on compounds of Rh, Ir, Pd, Pt or Au with oxygen or a halogen, the gap in r²SCAN+rVV10 was typically 30 to 50% narrower than HSE06's, which may itself be too wide."], "structure": {"origin_choice": 2, "cell": {"a": 7.282, "b": 10.23, "c": 21.11}, "sites": [["Rh", "16g", 0.125, 0.125, 0.0429], ["Br", "32h", 0.1173, 0.3676, 0.2112], ["Cl", "16e", 0.3459, 0.125, 0.125]], "relaxed_in": "r²SCAN+rVV10", "starting_structure": "a calculated one, made by putting other elements into a structure from the Materials Project or the Crystallography Open Database and relaxing it with the learned potential PET-OMat"}, "values": {"mean_charges_e": {"Rh": 0.81, "Br": -0.21, "Cl": -0.38}, "mean_basin_volumes_Å3": {"Rh": 14.0, "Br": 29.1, "Cl": 26.0}}, "ground_state": {"method": "r²SCAN+rVV10", "program": "our DFT code", "energy_above_hull_meV_per_atom": 0, "magnetic_order": "none"}, "run_times": {"this_property": ["Our DFT code, r²SCAN+rVV10 single point with Bader charges (16 atoms, 96 k-points): 42 s on 4 vCPUs (AMD EPYC)."]}}